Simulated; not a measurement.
{"film": "amorphous In–Ga–Zn oxide (In:Ga:Zn = 1:3:2)", "defect": "one added H", "method": "Plane-wave PAW DFT in VASP 6.6.1, with the potentials In_d, Ga_d_GW, Zn, O and H, at 450 eV, in a periodic amorphous cell of about 72 metal atoms, made self-consistent at the one k-point (¼, ¼, ¼). Each run begins with a rough one in PBEsol, which in a charged cell gives a BRMIX warning, as it starts from neutral atoms. Every run is a single point at a structure that r²SCAN relaxed in our DFT code, in a cell that a learned potential had quenched. A defect's structure is a minimum from a search about one site. It needn't be the lowest there, nor its charge the stable one. The cell has one defect for about 100 O, and a uniform background cancels any charge. Its O are matched to the perfect film's by the least movement, which also names any vacant site, and a distance from the defect is from the nearest of that site and its H. r²SCAN and LAK are meta-GGAs, and HSE06 is a screened hybrid. A quadrupole coupling, as NMR sees it, is C_Q = eQV_zz/h, where V_zz is the largest principal value in size of the electric field gradient at the nucleus, with the atoms at rest and no spin. η is that tensor's asymmetry, from 0 to 1, and near 1 the sign of C_Q means little. Q is 2.85783 for ²H, −25.58 for ¹⁷O, 772 for ¹¹⁵In, 107 for ⁷¹Ga and 122 for ⁶⁷Zn, in mb (Pyykkö, Mol. Phys. 116, 1328, 2018), the last good to 8%. The cores are frozen, so their polarisation is left out. The atoms described are any H, any hydroxyl's O, the nearest metal to any H on metal and, where electrons are trapped, the nearby metal or pair of metals whose spheres gain most s electrons in r²SCAN. Beside an H, those must also match the metals that hold the electrons in our DFT code. If that leaves no O or no metal, the most changed one is added, which is that within 4 Å whose 1s level the defect moves most, up or down. In, Ga and Zn count as bonded to O within 2.65, 2.35 and 2.5 Å, and to H within 2.45, 2.2 and 2.25, and H to O within 1.3.", "film's_making": "The film is modelled by 8 cubic, periodic and stoichiometric cells of 168 atoms, with no surface and no hydrogen of their own. A learned potential cooled each from a melt, at 10 K/ps from 1,900 to 700 K, at no pressure. r²SCAN relaxed the cells to zero pressure, though a cube keeps a shear stress of about 1 GPa, and aged them: it put a vacancy (neutral, and +2) or a proton at each O, or a hydride beside each metal atom, relaxed, undid that and relaxed again, and kept any form that was over 0.04 eV lower with no O–O or metal–metal bond. A wider search can still find lower ones. A sputtered or ALD film isn't made so, and its structure may differ.", "known_errors": "Against PySCF's r²SCAN with all electrons in 11 small molecules, the gradients at In, Ga and Zn were on average 10 to 12% too small with the usual potentials, and 2 to 4% with semicore ones, which free the next s and p shells. With either they were about 4% too small at O, and 3% too large at H. In four cells of amorphous InGaZnO₄, semicore potentials raised In's by 10%, Ga's by 9% and Zn's by 4%. No value here is corrected for that. In five defects' cells with the usual potentials, a cutoff of 600 eV or four k-points moved an element's in r²SCAN by under 1% on average. No larger cell was tried, and no second code has repeated a film.", "lab_check": "Against seven measured couplings of Zn, Ga and O in crystalline oxides and hydroxides, r²SCAN's median miss was 20%, which misses our bar of 15%, LAK's 20% and HSE06's 18%. r²SCAN's were 20 to 26% too small at three Ga, 43% at the one Zn, and up to 17% too large at three O. With semicore potentials, which we tried afterwards, its median miss was 18%. We found none at In or H, or in a film.", "series": "Quadrupole couplings: added H atoms in amorphous In–Ga–Zn oxide (In:Ga:Zn = 1:3:2)", "cell": {"name": "cell 6, site 122, from a search of the whole cell", "atoms_with_no_defect": "In12 Ga36 Zn24 O96", "side_Å": 12.77, "film's_density_g/cm³": 5.48}, "charge": "−1", "hydrogen_is": "a hydroxyl", "atoms_within_4_Å_of_the_defect_or_described_below,_by_their_numbers_in_this_cell,_xyz_in_Å": "H 168: 0.00 0.00 0.00; O 88: -0.76 0.27 0.54; O 131: 1.48 -1.79 0.22; Ga 44: -1.77 -1.54 0.52; Zn 54: -1.13 2.23 0.08; O 86: 1.92 0.78 1.49; In 3: 0.56 -0.48 2.53; O 136: -1.13 -2.07 -1.27; O 115: 1.33 -0.15 -2.46; Zn 70: 2.79 -0.41 0.19; Zn 71: 1.68 2.29 0.07; O 112: 0.36 2.50 -1.37; O 103: -0.57 -2.15 1.88; Ga 34: 0.13 1.22 -2.73; In 5: 1.01 -2.33 -1.74; O 122: -1.47 0.34 -2.97; O 83: -3.38 -0.81 -0.44; O 87: 0.00 3.31 1.21; Zn 50: -3.02 0.52 -1.78; O 117: 3.17 1.28 -0.97; O 81: -2.78 2.16 -0.84; O 114: -2.86 -0.76 2.10; Zn 62: 1.04 -3.37 1.25; Ga 21: -1.50 -1.60 -3.28; O 113: 0.18 1.29 3.77; In 7: 1.41 -2.22 4.65", "about_this_form": ["Unlike most, this form came from a search of the whole cell, and its H lies within 3.5 Å of the site.", "Its H is bonded as at charge +1, and metals nearby trap the two further electrons. Except in Ga-rich films with no In, such forms nearly always lie over their site's form at +1 in HSE06, even with the Fermi level at the conduction edge."], "nuclei": [{"nucleus": "²H of atom 168", "is": "a hydroxyl's H", "neighbours_(and_how_many_O_each_metal_has)": "nearest O at 0.971 and 2.34 Å; its O has Zn at 2.06 Å (4 O), Ga at 2.07 Å (6 O), In at 2.50 Å (4 O)", "C_Q_MHz": {"r²SCAN": 0.287, "LAK": 0.287, "HSE06": 0.289}, "η": {"r²SCAN": 0.03, "LAK": 0.04, "HSE06": 0.03}}, {"nucleus": "¹⁷O of atom 88", "is": "a hydroxyl's O", "neighbours_(and_how_many_O_each_metal_has)": "Zn at 2.06 Å (4 O), Ga at 2.07 Å (6 O), In at 2.50 Å (4 O); H at 0.971 Å", "from_the_defect_Å": 0.97, "in_the_perfect_film": "Ga at 1.86 Å (5 O), Zn at 1.97 Å (4 O), In at 2.08 Å (5 O)", "moved_from_there_Å": 0.26, "in_the_perfect_film_in_r²SCAN": {"C_Q_MHz": 6.6, "η": 0.28}, "C_Q_MHz": {"r²SCAN": -6.16, "LAK": -6.57, "HSE06": -6.12}, "η": {"r²SCAN": 0.58, "LAK": 0.51, "HSE06": 0.6}}, {"nucleus": "¹¹⁵In of atom 7", "is": "a metal with a share of the trapped electrons", "neighbours": "O at 2.15, 2.20, 2.31 and 2.61 Å; nearest metal In at 2.87 Å", "from_the_defect_Å": 5.34, "in_the_perfect_film": "O at 2.04, 2.12, 2.13, 2.15 and 2.17 Å; nearest metal Ga at 2.90 Å", "moved_from_there_Å": 0.41, "s_electrons_gained_in_r²SCAN": 0.21, "in_the_perfect_film_in_r²SCAN": {"C_Q_MHz": 284, "η": 0.44}, "C_Q_MHz": {"r²SCAN": -406, "LAK": -417, "HSE06": -429}, "η": {"r²SCAN": 0.46, "LAK": 0.43, "HSE06": 0.45}}], "other_atoms_within_4_Å": {"columns": "the atom (and its neighbours), its distance from the defect in Å, C_Q in MHz in the perfect film in r²SCAN, the same here in r²SCAN, LAK and HSE06, and η here in r²SCAN", "rows": ["O 131 (InZn2, was In2Zn2) 2.34 4.06 5.27 4.96 5.43 0.21", "Ga 44 (6 O, was 5 O) 2.40 -16.4 -12.7 -13.0 -13.2 0.11", "Zn 54 (4 O) 2.50 22.6 -28.4 -28.8 -29.5 0.36", "O 86 (In2Zn2) 2.55 0.99 -1.55 -1.39 -1.68 0.82", "In 3 (4 O, was 5 O) 2.63 -237 -262 -257 -274 0.89", "O 136 (InGa2Zn) 2.68 -2.49 -3.04 -2.92 -3.14 0.61", "O 115 (InGa2) 2.79 5.14 5.17 4.84 5.39 0.40", "Zn 70 (4 O) 2.82 35.6 36.5 37.1 36.7 0.10", "Zn 71 (5 O) 2.84 -22.6 -20.5 -20.9 -21.3 0.66", "O 112 (GaZn3) 2.87 2.61 2.30 2.19 2.40 0.78", "O 103 (InGa2Zn, was In2Zn) 2.91 5.71 3.47 3.30 3.60 0.61", "Ga 34 (4 O) 2.99 19.0 18.4 18.4 19.1 0.45", "In 5 (6 O) 3.08 177 203 202 214 0.20", "O 122 (Ga2Zn2) 3.33 -2.78 -3.13 -2.98 -3.25 0.80", "O 83 (Ga2Zn2) 3.51 1.88 1.94 1.89 2.00 0.81", "O 87 (Ga2Zn2) 3.53 3.21 2.81 2.67 2.94 0.03", "Zn 50 (4 O) 3.55 22.0 18.6 18.8 18.8 0.58", "O 117 (InGaZn2) 3.55 -2.58 -2.38 -2.21 -2.53 0.86", "O 81 (GaZn2) 3.62 -3.47 -3.22 -3.13 -3.31 0.60", "O 114 (Ga3) 3.63 5.52 4.57 4.24 4.75 0.85", "Zn 62 (4 O) 3.74 27.8 49.8 50.8 49.8 0.44", "Ga 21 (5 O) 3.95 9.2 -15.2 -15.5 -15.7 0.67", "O 113 (InGa2Zn) 3.98 -1.16 -1.12 -1.00 -1.21 0.85"]}, "run_times": ["r²SCAN ground state, with core levels and field gradients, in VASP, 2 runs (168 to 169 atoms): 689 to 1,169 s each on 16 vCPUs (AMD EPYC).", "LAK ground state, with core levels and field gradients, in VASP (169 atoms): 824 s on 16 vCPUs (AMD EPYC).", "HSE06 ground state, with core levels and field gradients, in VASP (169 atoms): 3,139 s on 16 vCPUs (AMD EPYC)."]}